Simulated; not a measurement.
{"formula": "C12H17N3O2S", "space_group": "Pc", "property": "Bader charges", "method": {"name": "r²SCAN+rVV10, with Bader's analysis of the density", "program": "our DFT code", "known_error": "In our tests on over 100 crystals, our DFT code's and VASP's mean charges of an element differed by 0.01 e in the median, and by about 0.3 e at most, in perchlorates, where our DFT code's match a calculation with all the electrons."}, "notes": ["Sites are numbered by element in the order of the structure's list, and are given only where an element's atoms differ by 0.05 e or more.", "A Bader charge is not an oxidation state: in a salt it's usually smaller, and in an alloy it also counts how the atoms share the space.", "Our own script averages the atoms' charges, and gives any maximum of the density on a bond between two like atoms of a non-metal or metalloid to those atoms.", "The remaining notes are on the crystal's structure and ground state.", "In a crystal of molecules, the gap in r²SCAN+rVV10 was typically 35 to 45% narrower than by G₀W₀ in our tests."], "values": {"mean_charges_e": {"C": 0.28, "H": 0.12, "O": -1.19, "N": -0.99, "S": -0.1}, "charges_of_unlike_sites_e": {"C1": 0.55, "C2": 0.72, "C3": -0.03, "C4": -0.02, "C5": -0.01, "C6": -0.03, "C7": 0.52, "C8": -0.02, "C9": 0.45, "C10": -0.01, "C11": 0.38, "C12": 0.85, "H1": 0.05, "H2": 0.06, "H3": 0.03, "H4": 0.06, "H5": 0.05, "H6": 0.06, "H7": 0.06, "H8": 0.03, "H9": 0.05, "H10": 0.03, "H11": 0.0, "H12": 0.05, "H13": 0.02, "H14": 0.47, "H15": 0.59, "H16": 0.45, "H17": 0.06, "N1": -1.29, "N2": -0.88, "N3": -0.81}, "mean_basin_volumes_Å3": {"C": 9.5, "H": 6.1, "O": 16.3, "N": 13.8, "S": 31.4}}, "structure": {"cell": {"a": 8.549, "b": 7.968, "c": 9.889, "beta": 103.14}, "sites": [["C", "2a", 0, -0.0022, 0], ["C", "2a", 0.0438, 0.3131, 0.4863], ["C", "2a", 0.0483, 0.1631, 0.9849], ["C", "2a", 0.0884, 0.1365, 0.4651], ["C", "2a", 0.1268, 0.3977, 0.6169], ["C", "2a", 0.1848, 0.192, 0.9352], ["C", "2a", 0.2221, 0.1033, 0.409], ["C", "2a", 0.2716, 0.0609, 0.8949], ["C", "2a", 0.4152, 0.2147, 0.2941], ["C", "2a", 0.5853, 0.1827, 0.6768], ["C", "2a", 0.6244, 0.3395, 0.6046], ["C", "2a", 0.7509, 0.3891, 0.1822], ["H", "2a", 0.0949, 0.5299, 0.618], ["H", "2a", 0.0936, 0.3348, 0.7045], ["H", "2a", 0.2571, 0.385, 0.632], ["H", "2a", 0.2255, 0.32, 0.9278], ["H", "2a", 0.3765, 0.0865, 0.8549], ["H", "2a", 0.3645, 0.1471, 0.1981], ["H", "2a", 0.4531, 0.3393, 0.2699], ["H", "2a", 0.5188, 0.1461, 0.3543], ["H", "2a", 0.5153, 0.4064, 0.5541], ["H", "2a", 0.5197, 0.093, 0.6015], ["H", "2a", 0.5119, 0.2145, 0.75], ["H", "2a", 0.6891, 0.308, 0.5245], ["H", "2a", 0.6948, 0.1211, 0.7338], ["H", "2a", 0.783, 0.4031, 0.7981], ["H", "2a", 0.8034, 0.0635, 0.0504], ["H", "2a", 0.8847, 0.1864, 0.2702], ["H", "2a", 0.9778, 0.2657, 0.0113], ["O", "2a", 0.296, 0.241, 0.3724], ["O", "2a", 0.8685, 0.0397, 0.5487], ["N", "2a", 0.7236, 0.4506, 0.7053], ["N", "2a", 0.86, 0.3094, 0.2828], ["N", "2a", 0.9367, 0.3945, 0.3988], ["S", "2a", 0.6564, 0.2828, 0.0384]], "relaxed_in": "r²SCAN+rVV10", "starting_structure": "a measured one from the Crystallography Open Database"}, "ground_state": {"method": "r²SCAN+rVV10", "program": "our DFT code", "energy_above_hull_meV_per_atom": 205, "magnetic_order": "none"}, "notes_on_the_results": {"notes": ["The remaining notes are on the crystal's structure and ground state.", "Its volume ends 6% smaller than in the measured structure from which it began. The calculation leaves out thermal and zero-point expansion."]}, "run_times": {"this_property": ["Our DFT code, r²SCAN+rVV10 single point with Bader charges (70 atoms, 60 k-points): 60 s on 16 vCPUs (AMD EPYC)."]}}